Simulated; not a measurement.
{"formula": "Ba2Mg2As3", "space_group": "C2/m", "property": "Seebeck coefficient against doping and temperature", "of": {"carriers": "electrons"}, "method": {"name": "Boltzmann equation at a constant relaxation time, on HSE06's bands with spin–orbit coupling, as our own script fitted them to its levels and r²SCAN's", "program": "The DFT code and BoltzTraP2 26.3.1", "known_error": "In our tests on 16 doped crystals with gaps under 1 eV in r²SCAN, it missed 66 measured coefficients by 20 μV/K in the median, and nine in ten by under 70."}, "notes": ["BoltzTraP2 interpolated the bands from 222 k-points that symmetry leaves distinct, and misses further points near the edges by about 1 meV.", "Each mass is that of one parabolic band with as many electrons and the same conductivity or Seebeck coefficient. Those are of the electrons alone, and count the undoped crystal's own among them.", "While one sign of carrier conducts, the coefficient depends on how the relaxation time changes with energy, and not on its length. The second set of values has scattering in proportion to the density of states, which in doped crystals missed measurements by more, nearly always falling short, and sometimes had the wrong sign.", "The highest power factor is sought among the dopings of 10¹⁷ to 10²¹ per cm³ that give the coefficient the carriers' own sign, and leave the Fermi level within 0.5 eV of the gap.", "Doping only moves the Fermi level in the static crystal's bands, which is crude at 10²¹ per cm³. Phonon drag and polarons are left out, and whether the crystal can be so doped or so heated isn't calculated."], "caution": "Some of these results are doubtful; see the notes after them.", "structure": {"cell": {"a": 17.202, "b": 4.517, "c": 12.689, "beta": 126.27}, "sites": [["Ba", "4i", 0.113, 0, 0.4607], ["Ba", "4i", 0.2294, 0, 0.8311], ["Mg", "4i", 0.0856, 0, 0.1509], ["Mg", "4i", 0.4642, 0, 0.1825], ["As", "4i", 0.109, 0, 0.9583], ["As", "4i", 0.3507, 0, 0.7058], ["As", "4i", 0.4325, 0, 0.3802]], "relaxed_in": "r²SCAN+rVV10", "starting_structure": "a calculated one, made by putting other elements into a structure from the Materials Project or the Crystallography Open Database and relaxing it with the learned potential PET-OMat"}, "values": {"net_doping_per_cm3": [1e+18, 1e+19, 1e+20, 1e+21], "seebeck_coefficient_microvolt_per_K": {"300 K": [-523, -325, -134, -10], "600 K": [-584, -387, -190, -32], "900 K": [-383, -419, -226, -62]}, "seebeck_coefficient_with_scattering_by_density_of_states_microvolt_per_K": {"300 K": [-497, -300, -110, -7], "600 K": [-558, -361, -164, -10], "900 K": [-348, -392, -200, -26]}, "seebeck_coefficient_by_axis_microvolt_per_K": {"best conducting": {"300 K": [-528, -330, -140, -9], "600 K": [-595, -397, -202, -26], "900 K": [-368, -427, -234, -48]}, "second": {"300 K": [-515, -316, -122, -20], "600 K": [-565, -367, -168, -60], "900 K": [-424, -402, -208, -107]}, "third": {"300 K": [-530, -331, -133, -17], "600 K": [-573, -375, -173, -36], "900 K": [-365, -408, -216, -53]}}, "conductivity_over_relaxation_time_1e18_per_ohm_m_s": {"300 K": [0.051, 0.51, 4.9, 21], "600 K": [0.043, 0.43, 4.1, 21], "900 K": [0.056, 0.36, 3.4, 20]}, "conductivity_over_relaxation_time_by_axis_1e18_per_ohm_m_s": {"best conducting": {"300 K": [0.093, 0.93, 9.0, 53], "600 K": [0.083, 0.83, 8.0, 49], "900 K": [0.12, 0.73, 7.0, 44]}, "second": {"300 K": [0.054, 0.54, 4.9, 9.6], "600 K": [0.041, 0.4, 3.6, 12], "900 K": [0.046, 0.31, 2.8, 14]}, "third": {"300 K": [0.0071, 0.071, 0.71, 1.4], "600 K": [0.0059, 0.058, 0.54, 1.8], "900 K": [0.0074, 0.046, 0.42, 2.0]}}, "undoped_seebeck_coefficient_microvolt_per_K": {"600 K": -94, "900 K": -63}, "undoped_seebeck_coefficient_with_scattering_by_density_of_states_microvolt_per_K": {"600 K": -42, "900 K": -30}, "undoped_seebeck_coefficient_by_axis_microvolt_per_K": {"best conducting": {"600 K": -36, "900 K": -28}, "second": {"600 K": -214, "900 K": -144}, "third": {"600 K": -237, "900 K": -171}}, "undoped_conductivity_over_relaxation_time_1e18_per_ohm_m_s": {"600 K": 0.0016, "900 K": 0.042}, "undoped_conductivity_over_relaxation_time_by_axis_1e18_per_ohm_m_s": {"best conducting": {"600 K": 0.0033, "900 K": 0.089}, "second": {"600 K": 0.0013, "900 K": 0.031}, "third": {"600 K": 0.00023, "900 K": 0.0053}}, "undoped_carriers_of_each_sign_per_cm3": {"600 K": 2e+16, "900 K": 6.3e+17}, "fermi_level_above_the_conduction_band_bottom_eV": {"300 K": [-0.1, -0.04, 0.04, 0.28], "600 K": [-0.25, -0.13, 0.01, 0.27], "900 K": [-0.4, -0.24, -0.05, 0.26]}, "conductivity_mass_in_electron_masses": {"300 K": [0.55, 0.55, 0.58, 1.3], "600 K": [0.65, 0.65, 0.69, 1.3], "900 K": [0.78, 0.79, 0.83, 1.4]}, "seebeck_mass_in_electron_masses": {"300 K": [1.3, 1.2, 1.1, 0.35], "600 K": [1.0, 1.0, 0.95, 0.54], "900 K": [0.9, 0.9, 0.86, 0.7]}, "highest_power_factor_over_relaxation_time_1e10_W_per_m_K2_s": {"300 K": 9.1, "600 K": 15, "900 K": 18}, "doping_at_that_power_factor_per_cm3": {"300 K": 7e+19, "600 K": 1e+20, "900 K": 2e+20}, "seebeck_coefficient_at_that_power_factor_microvolt_per_K": {"300 K": -167, "600 K": -180, "900 K": -184}, "gap_of_these_bands_eV": 0.89}, "ground_state": {"method": "r²SCAN+rVV10", "program": "dft", "energy_above_hull_meV_per_atom": 8, "magnetic_order": "none"}, "notes_on_the_results": {"notes": ["The bands are r²SCAN's, corrected by a fit to HSE06's own levels at 49 k-points. Near the edges the fit misses a point that is left out of it by about 9 meV, on average.", "The bands have a gap of 0.89 eV, against a gap of 0.60 eV in r²SCAN with spin–orbit coupling. HSE06 was made self-consistent on a thin k-mesh, which can widen a narrow gap by about 0.05 eV.", "Within 0.3 eV of their bottom, the conduction bands have minima at the zone-boundary point k = (1, 0, −0.5) (one valley). Here k is in the reciprocal axes of the conventional cell. Near the conduction band's bottom the fit misses one of HSE06's own levels by 26 meV, so a valley there may be only the fit's, and the electrons' masses and coefficients may be well off. Valleys with a barrier of under 15 meV between them count as one.", "The undoped crystal's own electrons and holes change the coefficient by 10 μV/K or more up to 10¹⁸ per cm³ at 900 K, and the second set's often at heavier doping and lower temperature too. Those values hang on the gap, and on giving electrons and holes the same relaxation time.", "The undoped values hang on the gap, and the coefficient above all on the assumption that electrons and holes have the same relaxation time. At 600 K they hold only for a perfect crystal, since a real one's defects can outnumber so few carriers. At 300 K the gap is too wide for the sums to give them.", "The values without an axis are for grains of all orientations side by side. In so low a symmetry the axes are the conductivity's principal ones, which are found anew at each doping and temperature. It can conduct under 5% as well along the third as it does at best, so the coefficient there is of little use, and a few carriers of the other sign can set it.", "The remaining notes are on the crystal's structure and ground state.", "At its size, the gap in r²SCAN+rVV10 is typically 20 to 40% too narrow, by our tests, and can be under half the real one."]}, "run_times": {"this_property": ["r²SCAN single point (14 atoms, 30 k-points): 13 s on 4 vCPUs (AMD EPYC).", "r²SCAN single point (14 atoms, 108 k-points): 9 s on 16 vCPUs (AMD EPYC).", "r²SCAN single point with band energies, 3 runs (14 atoms, 81 k-points): from 12 s (bands at 47 k-points) to 17 s (bands at 115 k-points) on 16 vCPUs (AMD EPYC), summing to 43 s.", "r²SCAN+SOC single point with band energies, 6 runs (14 atoms, 54 k-points): from 12 s (bands at 7 k-points) to 1.8 min (bands at 35 k-points) on 16 vCPUs, summing to 5.3 min.", "Gaussian-process model of a hybrid's correction to the bands, 4 runs: 1 s each on 4 vCPUs (Intel Xeon), summing to 4 s.", "HSE06+SOC single point with band energies, 6 runs (14 atoms, 16 k-points, light settings): from 67 s to 3.1 min (both of those: bands at 6 k-points) on 32 vCPUs, summing to 10 min.", "BoltzTraP2, band interpolation and Boltzmann transport (14 atoms, 9 bands, 222 irreducible k-points): 4 s on 4 vCPUs (Intel Xeon).", "BoltzTraP2, band interpolation and search for valleys (14 atoms, 9 bands, 222 irreducible k-points): 3 s on 4 vCPUs (Intel Xeon).", "Together these used 7.1 vCPU-hours."]}}